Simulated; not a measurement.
{"formula": "LaN", "space_group": "Fm-3m", "property": "sound speeds, the Debye temperature, and rough estimates of the thermal conductivity", "method": {"name": "Christoffel's equation for sound, starting from the crystal as relaxed in MS2", "program": "VASP 6.6.1", "run_in": "MS2", "by_quantity": ["Debye temperature, longitudinal speed of sound, transverse speed of sound: MS2, from the elastic constants"], "in_general": "The elastic constants, from strained cells in the ground state's own method, give the speeds and the Debye temperature. Cahill's model gives the conductivity of a glass, and Slack's formula a rough one for the crystal, with no scattering calculated and the anharmonicity guessed from Poisson's ratio. In our test on 51 measured crystals, with r²SCAN's elastic constants, Slack's was typically off by a factor of 2.6, either way. The ground state's own program gives the stresses. Our own scripts fit the elastic constants to them, and apply the published formulas."}, "structure": {"cell": {"a": 5.272}, "sites": [["La", "4a", 0, 0, 0], ["N", "4b", 0.5, 0.5, 0.5]], "relaxed_in": "MS2", "starting_structure": "a measured one from the Crystallography Open Database"}, "values": {"longitudinal_sound_speed_of_a_polycrystal_in_km/s": 5.72, "shear_sound_speed_of_a_polycrystal_in_km/s": 3.22, "Debye_mean_of_the_sound_speeds_in_km/s": 3.58, "highest_sound_speed_in_any_direction_in_km/s": 5.75, "lowest_sound_speed_in_any_direction_in_km/s": 3.17, "acoustic_impedance_of_a_polycrystal_in_MRayl": 39.6, "Debye_temperature_from_the_elastic_constants_in_K": 405, "least_lattice_thermal_conductivity_at_300_K_by_Cahill's_model_in_W/(m_K)": 0.87, "lattice_thermal_conductivity_at_300_K_by_Slack's_formula_in_W/(m_K)": null}, "notes_on_the_results": {"notes": ["Sound, from the elastic constants by VASP's MS2: in a polycrystal 5.72 km/s lengthwise and 3.22 in shear, from a bulk modulus of 131 GPa, a shear modulus of 71.9 GPa and a density of 6.93 g/cm³. Its acoustic impedance is 39.6 MRayl.", "The three waves' speeds in km/s are 5.68, 3.25 and 3.25 along a. Over all directions they range from 3.17 to 5.75.", "Debye temperature: 405 K, from a mean speed of 3.58 km/s, which is over the single crystal's directions and weights the slowest waves most.", "Cahill's model gives 0.87 W/(m K) at 300 K for the conductivity that its lattice would have as a glass, which is roughly the least that it could have.", "In MS2 it is a metal, whose electrons carry and scatter heat, so Slack's estimate is left out."]}, "run_times": {"this_calculation": ["The learned potential PET-OMat, finite-difference Hessian to precondition DFT's relaxation, 2 runs (2 atoms): 1 to 2 s each on 4 vCPUs (AMD EPYC).", "VASP, MS2 relaxation in a fixed cell for the elastic constants, 2 runs (2 atoms, 22×22×22 k-mesh, 1 step): 2.9 to 3.0 min each on 16 vCPUs (AMD EPYC).", "Together these used 94 vCPU-minutes."]}}